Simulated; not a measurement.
{"formula": "Pb(IO3)2", "space_group": "Pbcn", "property": "spin–orbit splittings at the band edges", "method": {"name": "r²SCAN with spin–orbit coupling", "program": "dft", "known_error": "In our tests on 11 semiconductors with no atom heavier than tellurium, r²SCAN's split-off energies were typically 5% under the measured ones (in Carrier and Wei, arXiv:cond-mat/0403409), while its gaps are usually too narrow, and its spin splittings have had only one test against measurement (Sakano et al., arXiv:1205.3005)."}, "notes": ["The bands, and so the gap, were made self-consistent with spin–orbit coupling, with no atom moved.", "The crystal has an inversion, which with time reversal keeps every level twofold, so no band's spins are split.", "Coordinates of k are in the reciprocal axes of the conventional cell.", "The remaining notes are on the crystal's structure and ground state.", "The gap in r²SCAN+rVV10 is typically 20 to 30% too narrow, by our tests.", "With spin–orbit coupling a gap in r²SCAN+rVV10 is usually too narrow, so it needn't be nearer the real one than the gap without."], "caution": "The crystal's structure or ground state is in some doubt; see the notes after the results.", "structure": {"cell": {"a": 16.692, "b": 5.52, "c": 6.013}, "sites": [["Pb", "4c", 0, 0.2464, 0.25], ["I", "8d", 0.1625, 0.2445, 0.7028], ["O", "8d", 0.0695, 0.1024, 0.6037], ["O", "8d", 0.113, 0.4057, 0.9312], ["O", "8d", 0.2087, 0.0059, 0.3538]], "relaxed_in": "r²SCAN+rVV10", "starting_structure": "a calculated one from the Materials Project"}, "values": {"r²SCAN_gap_without_the_coupling_eV": 3.01, "r²SCAN_gap_with_the_coupling_eV": 2.9, "valence_top_at": "near k = (0, 0.46, 0)", "conduction_bottom_at": "Γ", "valence_spin_splitting_meV": 0, "valence_spin_splitting_coefficient_α_eV_Å": 0, "conduction_spin_splitting_meV": 0, "conduction_spin_splitting_coefficient_α_eV_Å": 0}, "ground_state": {"method": "r²SCAN+rVV10", "program": "dft", "energy_above_hull_meV_per_atom": 0, "magnetic_order": "none"}, "notes_on_the_results": {"notes": ["Without the coupling, neither edge is a threefold level that lies clear of the other bands, so no split-off energy is given.", "The remaining notes are on the crystal's structure and ground state.", "The ground state's band edges weren't searched for again with spin–orbit coupling, so its gap with that may be too wide."]}, "run_times": {"this_property": ["r²SCAN single point (36 atoms, 18 k-points): 24 s on 4 vCPUs (AMD EPYC).", "r²SCAN single point (36 atoms, 72 k-points): 16 s on 16 vCPUs (AMD EPYC).", "r²SCAN single point with band energies, 3 runs (36 atoms, 18 k-points): from 11 s (bands at 7 k-points) to 19 s (bands at 48 k-points) on 16 vCPUs (AMD EPYC), summing to 44 s.", "r²SCAN+SOC single point with band energies (36 atoms, 18 k-points, with a search for the band edges over many further k-points): 46 s on 16 vCPUs (AMD EPYC).", "Together these used 30 vCPU-minutes."]}}